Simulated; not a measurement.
{"property": "hyperfine couplings of a paramagnetic defect, as ESR and ENDOR would see them", "host": "β-Ga₂O₃", "formula": "Ga2O3", "defect": "Fe on a site of Ga next to Ge on a site of Ga", "symbol": "Fe_Ga–Ge_Ga", "charge": 1, "spin_S": "5/2", "lies_on": "site 1 of Ga's 2 kinds (4 O at a mean 1.84 Å in the crystal) and site 2 of Ga's 2 kinds (6 O at a mean 2.00 Å in the crystal)", "method": "Every coupling is calculated by DFT, and not measured, in the plane-wave PAW program VASP 6.6.1 (a patched build), with the tensors as in Szász, Hornos, Marsman and Gali (Phys. Rev. B 88, 075202). Each is under its method's name: the screened hybrid HSE06; DD-PBE0, an unscreened hybrid with a share of 1/ε∞ = 0.265 of exact exchange (with ε∞ from r²SCAN in our DFT code); the meta-GGA r²SCAN; or the GGA PBEsol. With less exact exchange a trapped carrier tends to spread further. The cell has 170 sites, on r²SCAN's lattice from our DFT code, with the Γ point alone, a cutoff of 405 eV and the PAW files Fe_pv, Ga_d_GW, Ge_d_GW and O. The starting structure and the spin came from an earlier search over sites, shapes and spins, in r²SCAN and HSE06 in our DFT code. HSE06 relaxed it at that spin, aiming at forces under 0.05 eV/Å. Each method was then made self-consistent at that one structure and spin, from HSE06's orbitals. The contact term includes VASP's perturbative term for the core's polarisation at Fe and O, which VASP finds with a GGA's potential in every method. It leaves out the frozen core's polarisation at Ga and Ge. No zero-field splitting is given, since this method can't give one for spins on heavier atoms or on separate anions. The calculation is scalar-relativistic, with no spin–orbit coupling, and so has no g shift and no orbital term. It has no vibrations either. Nuclear spins, moments and abundances are from EasySpin's table, after Stone (IAEA INDC(NDS)-0658 and 0650).", "lab_check": "For transition-metal guests' own nuclei, the method missed its check against 28 measured couplings: HSE06's median error in a coupling's size was 39%, with 8 within 30%. DD-PBE0's was 39%, r²SCAN's 51% and PBEsol's 48%. Even the 16 d³ and d⁵ ions of V to Fe, which have little orbital moment, were all too small in size in HSE06, by 30 to 57%. The 5 d⁷ and d⁸ ions of Co, Ni and Cu, whose orbital term is left out, were all too large, by 15 to 216%. For nuclei other than transition-metal guests' own, the method passed its check against 73 measured couplings of 45 centres: HSE06's median error in a coupling's size was 7%, with 65 within 30%. DD-PBE0's was 7%, r²SCAN's 10% and PBEsol's 19%. HSE06's median error in 16 measured quadrupole couplings' sizes was 8%, and 58 of 71 centres had the point group of their source's model. Signs weren't checked, and many of the measured values were read from abstracts or from others' tables. Another 8 measured centres have no finished calculation.", "known_error": "In tests in HSE06 on a few centres, the largest coupling of the atom with the most spin changed by up to 7% in a cell twice as large (5 centres, in SiC, AlN, Si₃N₄ and HfO₂), by up to 3% with a higher cutoff and finer grids (9 centres), and by under 1% when relaxed further (10). In the first two of those tests, weaker couplings changed by up to 11% and 6%. All of those were at the Γ point. For five more centres in smaller cells of InGaZnO₄, In₂O₃ and ZnO, three of them at a mean-value point, the higher cutoff and finer grids changed none by over 4%. In narrower gaps the spin reaches further, and the errors are larger: for Se⁺ in Si, in PBEsol, 512 sites on a mesh changed the nearest Si's coupling by about 20%, and a weaker one by over a factor of two. Each PAW file was tested on a few small radicals or free ions, against all-electron X2C in PySCF in the same functional, with the coupling's operator by our own code. Each isotope below has VASP's error in a for the worst test with s-like spin, and for the worst with pure p or d spin, whose a comes from polarisation alone, where there was such a test. Those errors are percentages of the all-electron HSE06 value, and a positive one lies on the side away from zero. With p or d spin, much of r²SCAN's and PBEsol's difference from HSE06 in a is this error in the core's treatment, so b and the atoms' spins compare the functionals more fairly. The field gradients weren't tested in that way. Quadrupole couplings of B, Zn, Ga, Ge and In may be somewhat off. Searching 61 defects again, with three times the random moves, found a lower state at 7 of their 183 stable charges (4%).", "definitions": "Couplings are for H = S·A·I, with the state's whole spin S, and include the sign of the isotope's magnetic moment. The isotropic part a is the contact term. The axial part b is half of the dipolar principal value of largest size, so an axial tensor has a + 2b along its axis and a − b across it. At g = 2, 28.0 MHz splits a line by 1 mT. Vzz is the electric field gradient's principal value of largest size, and η is |Vxx − Vyy|/|Vzz|. In the methods other than HSE06, b and Vzz are from the principal values whose axes lie nearest to HSE06's. An atom's spin is the net spin, in electrons, of all the space that is nearer to it than to any other atom, so a vacancy's is shared among its neighbours. The parts by angular momentum are those within its PAW sphere, which misses much of a diffuse orbital and can take in some of a neighbour's. Places are in Å from the defect's middle. They and the axes are in the Cartesian frame of the primitive cell below. A small v is a vacancy.", "notes": ["Spin lies in the d shell of Fe. Except in high-spin d⁵ and octahedral d³, the missing orbital term can change its couplings by up to a factor of three, or even their sign."], "structure_in_HSE06": {"in_words": "One Fe lies on a 6-fold site of Ga, with 6 O at 1.93 to 2.22 Å. One Ge lies on a 4-fold site of Ga, with 4 O at 1.75 to 1.77 Å. Those two atoms are 3.51 Å apart.", "atoms_as_element_x_y_z_spin": ["Fe 0.75 -0.78 -1.38 4.31", "Ge -0.75 0.78 1.38 0.00", "O -0.30 0.78 3.08 0.00", "O -1.69 2.24 1.11 0.00", "O -1.68 -0.69 1.10 0.00", "O 0.54 0.79 0.17 0.05", "O 1.10 -2.30 -2.52 0.16", "O 1.07 0.80 -2.49 0.14", "O -1.19 -0.75 -1.66 0.11", "O 2.65 -0.72 -0.64 0.09", "O 0.59 -2.28 0.08 0.07"]}, "spin_on_all_atoms_by_element": {"HSE06": {"Fe": 4.31, "Ga": 0.03, "Ge": 0.0, "O": 0.66}, "DD-PBE0": {"Fe": 4.32, "Ga": 0.03, "Ge": 0.0, "O": 0.65}, "r²SCAN": {"Fe": 4.2, "Ga": 0.04, "Ge": 0.0, "O": 0.76}, "PBEsol": {"Fe": 4.05, "Ga": 0.06, "Ge": 0.0, "O": 0.88}}, "isotopes": {"⁵⁷Fe": {"I": "1/2", "γ/2π_MHz/T": 1.379, "natural_abundance_percent": 2.119, "tests_on_radicals": {"with pure d spin": {"all_electron_a_in_HSE06_MHz": -40.0, "VASP's_error_percent": {"HSE06": -3, "r²SCAN": 23, "PBEsol": 2}}}}, "⁷³Ge": {"I": "9/2", "γ/2π_MHz/T": -1.49, "Q_barn": -0.19, "natural_abundance_percent": 7.73, "tests_on_radicals": {"with s-like spin": {"all_electron_a_in_HSE06_MHz": -209, "VASP's_error_percent": {"HSE06": -3, "r²SCAN": -4, "PBEsol": 0}}, "with pure p spin": {"all_electron_a_in_HSE06_MHz": -60.2, "VASP's_error_percent": {"HSE06": -12, "r²SCAN": -18, "PBEsol": 1}}, "VASP's_error_in_b_in_HSE06_percent": -1}}, "¹⁷O": {"I": "5/2", "γ/2π_MHz/T": -5.774, "Q_barn": -0.0256, "natural_abundance_percent": 0.038, "tests_on_radicals": {"with s-like spin": {"all_electron_a_in_HSE06_MHz": -275, "VASP's_error_percent": {"HSE06": 3, "r²SCAN": 15, "PBEsol": 6}}, "with pure p spin": {"all_electron_a_in_HSE06_MHz": -58.8, "VASP's_error_percent": {"HSE06": 5, "r²SCAN": 69, "PBEsol": 19}}, "VASP's_error_in_b_in_HSE06_percent": 2}}, "⁶⁹Ga": {"I": "3/2", "γ/2π_MHz/T": 10.248, "Q_barn": 0.171, "natural_abundance_percent": 60.108, "tests_on_radicals": {"with s-like spin": {"all_electron_a_in_HSE06_MHz": 1783, "VASP's_error_percent": {"HSE06": -1, "r²SCAN": -3, "PBEsol": 0}}, "with pure p spin": {"all_electron_a_in_HSE06_MHz": -310, "VASP's_error_percent": {"HSE06": 22, "r²SCAN": 31, "PBEsol": 5}}, "VASP's_error_in_b_in_HSE06_percent": -2}}}, "about_the_shells": "No symmetry was imposed on the runs. The approximate point group has those of the crystal's operations that keep the nearby atoms within 0.07 Å (0.2 Å in a flexible network, if its bonds match), and the main spins and their couplings within 15%, in HSE06 or on a mesh if one was run. Spins and tensors are averaged over it, since the supercell and its k-point often have less symmetry than the defect. Where they split like nuclei by more than that, the group found is too low. A shell is the nuclei of one element that lie about as far from the defect's middle and whose principal values match within about 5% of the largest, by symmetry or by chance. Its values are their mean, and its place, neighbours and axis are those of one of them. Only the defect's own atoms, those with the most spin and the most strongly coupled are given, and none that lies nearly as close to the defect's image in the next cell. The values are for one frozen structure, whose spin can be gathered on fewer atoms than ESR finds. A real centre that hops or tunnels between like distortions shows their average, and one on another of the host's sites may differ.", "approximate_point_group": "C1", "shells": [{"nucleus": "⁵⁷Fe", "count": 1, "role": "the defect's own and the one with the most spin in HSE06", "place_Å": "0.75 -0.78 -1.38", "neighbours": "6 O at 1.93 to 2.22 Å", "spin_on_each_atom": {"HSE06": 4.307, "DD-PBE0": 4.32, "r²SCAN": 4.195, "PBEsol": 4.05}, "spin_in_its_sphere_in_HSE06": {"s": 0.013, "p": 0.024, "d": 4.23}, "isotropic_a_MHz": {"HSE06": -20.7, "DD-PBE0": -21.0, "r²SCAN": -16.4, "PBEsol": -16.2}, "core's_part_of_a_in_HSE06_MHz": -30.0, "axial_b_MHz": {"HSE06": 0.11, "DD-PBE0": 0.11, "r²SCAN": 0.14, "PBEsol": 0.17}, "principal_values_in_HSE06_MHz": [-20.8, -20.7, -20.4], "axis_of_b_in_HSE06": "-0.13 0.97 0.20"}, {"nucleus": "⁷³Ge", "count": 1, "role": "the defect's own", "place_Å": "-0.75 0.78 1.38", "from_the_nearest_atom_with_the_most_spin_Å": 3.51, "neighbours": "4 O at 1.75 to 1.77 Å", "spin_on_each_atom": {"HSE06": 0.003, "DD-PBE0": 0.002, "r²SCAN": 0.003, "PBEsol": 0.004}, "spin_in_its_sphere_in_HSE06": {"s": 0.001, "p": 0.001, "d": 0.001}, "isotropic_a_MHz": {"HSE06": -0.34, "DD-PBE0": -0.33, "r²SCAN": -0.53, "PBEsol": -0.85}, "axial_b_MHz": {"HSE06": -0.06, "DD-PBE0": -0.06, "r²SCAN": -0.05, "PBEsol": -0.06}, "principal_values_in_HSE06_MHz": [-0.46, -0.33, -0.23], "quadrupole_coupling_eQVzz/h_MHz": {"HSE06": 19.3, "DD-PBE0": 19.4, "r²SCAN": 18.8, "PBEsol": 18.9}, "η_in_HSE06": 0.96}, {"nucleus": "¹⁷O", "count": 1, "place_Å": "-1.19 -0.75 -1.66", "from_the_nearest_atom_with_the_most_spin_Å": 1.96, "neighbours": "2 Ga at 1.84 Å and 1 Fe at 1.96 Å", "spin_on_each_atom": {"HSE06": 0.11, "DD-PBE0": 0.108, "r²SCAN": 0.126, "PBEsol": 0.144}, "spin_in_its_sphere_in_HSE06": {"s": 0.009, "p": 0.083}, "isotropic_a_MHz": {"HSE06": -15.7, "DD-PBE0": -15.6, "r²SCAN": -17.9, "PBEsol": -16.7}, "core's_part_of_a_in_HSE06_MHz": 2.69, "axial_b_MHz": {"HSE06": -1.98, "DD-PBE0": -2.0, "r²SCAN": -1.9, "PBEsol": -1.55}, "principal_values_in_HSE06_MHz": [-19.6, -15.0, -12.3], "axis_of_b_in_HSE06": "0.99 -0.01 0.12", "quadrupole_coupling_eQVzz/h_MHz": {"HSE06": 5.8, "DD-PBE0": 5.79, "r²SCAN": 5.54, "PBEsol": 5.42}, "η_in_HSE06": 0.17}, {"nucleus": "¹⁷O", "count": 1, "place_Å": "1.10 -2.30 -2.52", "from_the_nearest_atom_with_the_most_spin_Å": 1.93, "neighbours": "2 Ga at 1.84 to 1.95 Å and 1 Fe at 1.93 Å", "spin_on_each_atom": {"HSE06": 0.155, "DD-PBE0": 0.153, "r²SCAN": 0.177, "PBEsol": 0.201}, "spin_in_its_sphere_in_HSE06": {"s": 0.009, "p": 0.123}, "isotropic_a_MHz": {"HSE06": -13.9, "DD-PBE0": -13.9, "r²SCAN": -16.4, "PBEsol": -13.6}, "core's_part_of_a_in_HSE06_MHz": 4.13, "axial_b_MHz": {"HSE06": -2.7, "DD-PBE0": -2.71, "r²SCAN": -2.71, "PBEsol": -2.31}, "principal_values_in_HSE06_MHz": [-19.3, -12.8, -9.61], "axis_of_b_in_HSE06": "-0.30 0.80 0.52", "quadrupole_coupling_eQVzz/h_MHz": {"HSE06": 4.27, "DD-PBE0": 4.27, "r²SCAN": 4.0, "PBEsol": 3.82}, "η_in_HSE06": 0.67}, {"nucleus": "¹⁷O", "count": 1, "place_Å": "1.07 0.80 -2.49", "from_the_nearest_atom_with_the_most_spin_Å": 1.95, "neighbours": "2 Ga at 1.84 to 1.93 Å and 1 Fe at 1.95 Å", "spin_on_each_atom": {"HSE06": 0.135, "DD-PBE0": 0.133, "r²SCAN": 0.155, "PBEsol": 0.177}, "spin_in_its_sphere_in_HSE06": {"s": 0.008, "p": 0.106}, "isotropic_a_MHz": {"HSE06": -13.1, "DD-PBE0": -13.1, "r²SCAN": -15.4, "PBEsol": -13.0}, "core's_part_of_a_in_HSE06_MHz": 3.54, "axial_b_MHz": {"HSE06": -2.39, "DD-PBE0": -2.4, "r²SCAN": -2.36, "PBEsol": -1.97}, "principal_values_in_HSE06_MHz": [-17.9, -12.0, -9.48], "axis_of_b_in_HSE06": "0.25 0.82 -0.51", "quadrupole_coupling_eQVzz/h_MHz": {"HSE06": 4.67, "DD-PBE0": 4.67, "r²SCAN": 4.4, "PBEsol": 4.24}, "η_in_HSE06": 0.65}, {"nucleus": "¹⁷O", "count": 1, "place_Å": "2.65 -0.72 -0.64", "from_the_nearest_atom_with_the_most_spin_Å": 2.05, "neighbours": "3 Ga at 1.87 to 2.09 Å and 1 Fe at 2.05 Å", "spin_on_each_atom": {"HSE06": 0.088, "DD-PBE0": 0.087, "r²SCAN": 0.098, "PBEsol": 0.106}, "spin_in_its_sphere_in_HSE06": {"s": 0.006, "p": 0.069}, "isotropic_a_MHz": {"HSE06": -9.98, "DD-PBE0": -9.98, "r²SCAN": -11.4, "PBEsol": -9.94}, "core's_part_of_a_in_HSE06_MHz": 2.32, "axial_b_MHz": {"HSE06": -2.87, "DD-PBE0": -2.86, "r²SCAN": -3.01, "PBEsol": -2.92}, "principal_values_in_HSE06_MHz": [-15.7, -7.25, -6.96], "axis_of_b_in_HSE06": "0.91 0.02 0.41", "quadrupole_coupling_eQVzz/h_MHz": {"HSE06": -2.6, "DD-PBE0": -2.59, "r²SCAN": -2.52, "PBEsol": -2.57}, "η_in_HSE06": 0.35}, {"nucleus": "¹⁷O", "count": 1, "place_Å": "0.59 -2.28 0.08", "from_the_nearest_atom_with_the_most_spin_Å": 2.1, "neighbours": "3 Ga at 1.85 to 2.09 Å and 1 Fe at 2.10 Å", "spin_on_each_atom": {"HSE06": 0.074, "DD-PBE0": 0.073, "r²SCAN": 0.082, "PBEsol": 0.09}, "spin_in_its_sphere_in_HSE06": {"s": 0.006, "p": 0.058}, "isotropic_a_MHz": {"HSE06": -9.69, "DD-PBE0": -9.68, "r²SCAN": -11.1, "PBEsol": -10.0}, "core's_part_of_a_in_HSE06_MHz": 1.89, "axial_b_MHz": {"HSE06": -2.63, "DD-PBE0": -2.62, "r²SCAN": -2.76, "PBEsol": -2.67}, "principal_values_in_HSE06_MHz": [-14.9, -7.12, -7.0], "axis_of_b_in_HSE06": "0.00 0.77 -0.64", "quadrupole_coupling_eQVzz/h_MHz": {"HSE06": -2.77, "DD-PBE0": -2.76, "r²SCAN": -2.67, "PBEsol": -2.71}, "η_in_HSE06": 0.32}, {"nucleus": "⁶⁹Ga", "count": 1, "place_Å": "0.63 -2.28 -4.30", "from_the_nearest_atom_with_the_most_spin_Å": 3.28, "neighbours": "4 O at 1.83 to 1.86 Å", "spin_on_each_atom": {"HSE06": 0.006, "DD-PBE0": 0.006, "r²SCAN": 0.007, "PBEsol": 0.01}, "spin_in_its_sphere_in_HSE06": {"s": 0.001, "p": 0.003, "d": 0.003}, "isotropic_a_MHz": {"HSE06": 5.15, "DD-PBE0": 5.03, "r²SCAN": 6.52, "PBEsol": 9.23}, "axial_b_MHz": {"HSE06": 0.81, "DD-PBE0": 0.8, "r²SCAN": 0.85, "PBEsol": 0.99}, "principal_values_in_HSE06_MHz": [6.76, 4.65, 4.03], "axis_of_b_in_HSE06": "0.24 0.07 0.97", "quadrupole_coupling_eQVzz/h_MHz": {"HSE06": 14.0, "DD-PBE0": 14.0, "r²SCAN": 13.8, "PBEsol": 13.9}, "η_in_HSE06": 0.5}], "agreement_between_methods": {"about": "Each is against HSE06. The overlap is 1 − Σ|s − s′|/Σ(|s| + |s′|) over all atoms, and is 1 where their spins are the same. The counts and the mean are over the shells above that have a principal value of 5 MHz or more in HSE06, and the mean is of the changes' sizes, in the principal value whose axis lies nearest to that of HSE06's largest. DD-PBE0 has nearly HSE06's share of exact exchange in this host, so their agreement is little test.", "DD-PBE0": {"overlap_of_the_atoms'_spins": 1.0, "shells_with_the_same_sign_of_a": "7 of 7", "same_strongest_shell": true, "mean_change_in_the_largest_principal_value_percent": 1}, "r²SCAN": {"overlap_of_the_atoms'_spins": 0.98, "shells_with_the_same_sign_of_a": "7 of 7", "same_strongest_shell": false, "mean_change_in_the_largest_principal_value_percent": 14}, "PBEsol": {"overlap_of_the_atoms'_spins": 0.95, "shells_with_the_same_sign_of_a": "7 of 7", "same_strongest_shell": false, "mean_change_in_the_largest_principal_value_percent": 15}}, "host_crystal": {"space_group": "C2/m", "primitive_cell_Å": ["0.0000 3.0398 0.0000", "-1.3888 0.0000 5.6410", "6.1283 -1.5199 0.0022"], "supercell_matrix": [[-2, -2, -1], [-4, 1, 0], [1, -1, -2]], "nearest_image_Å": 12.6}, "run_times": ["a rough start in PBEsol or PBEsol+U, an HSE06 relaxation, and the couplings in HSE06 and then in the three other methods, in VASP (170 atoms): 7,496 s on 32 vCPUs (AMD EPYC)."]}